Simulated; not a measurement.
{"formula": "ZnCr2S4", "space_group": "Fd-3m", "property": "the optical frequencies, with the atoms that move in each", "method": {"name": "lattice dynamics at Γ, starting from the crystal as relaxed in RPBE", "program": "our DFT code", "run_in": "RPBE", "as_run": ["Our DFT code calculated the vibrations at Γ by perturbation theory in RPBE, for the relaxed crystal, in its magnetic order and averaged over that order's domains."], "in_general": "The harmonic frequencies at the zone centre of the primitive cell are calculated in the ground state's own method and magnetic order, for a metal or an insulator. They leave out the longitudinal shift, anharmonicity and the rest of the zone, so they can't show that a crystal is stable. Against 15 or more crystals' measurements, r²SCAN's and HSE06's highest frequency was typically 2 or 3% off, more if soft. Our DFT code gives the force constants, or VASP the forces on displaced atoms, from which our own scripts take them. The scripts impose the crystal's symmetry and the acoustic sum rule, and find the modes."}, "notes": ["Our DFT code calculated the vibrations at Γ by perturbation theory in RPBE, for the relaxed crystal, in its magnetic order and averaged over that order's domains."], "structure": {"origin_choice": 2, "cell": {"a": 10.13}, "sites": [["Zn", "8a", 0.125, 0.125, 0.125], ["Cr", "16d", 0.5, 0.5, 0.5], ["S", "32e", 0.2605, 0.2605, 0.2605]], "relaxed_in": "RPBE", "starting_structure": "a measured one from the Crystallography Open Database"}, "values": {"lowest_optical_vibration_at_Γ_in_cm⁻¹": 114, "highest_vibration_at_Γ_without_the_longitudinal_shift_in_cm⁻¹": 356}, "notes_on_the_results": {"notes": ["Optical vibrations at Γ in cm⁻¹, each with the element that has the largest share of its kinetic energy: 114 (×3, 51% Zn), 123 (×3, 89% Zn), 134 (×3, 58% Cr), 191 (×2, 82% Cr), 225 (×3, 49% Cr), 229 (×3, 100% S), 241 (×2, 100% S), 266 (82% Cr), 270 (×3, 94% S), 283 (×3, 58% S), 286 (×2, 82% S), 307 (×3, 51% Cr), 318 (×3, 94% S), 346 (×3, 61% S), 348 (82% S), 356 (100% S). In a polar crystal these are the transverse frequencies.", "Each element's frequency in cm⁻¹, if one of its atoms moved in every primitive cell, all in step, with the other atoms held, as a root mean square over sites and directions: Zn 149, Cr 236 and S 268. The root mean square of all the frequencies at Γ, with the three acoustic ones as zero, is 245 cm⁻¹."]}, "run_times": {"this_calculation": ["Our DFT code, RPBE DFPT Γ-point phonons with their ground state (28 atoms, 75 k-points, spin-polarised): 42 min on 16 vCPUs (AMD EPYC)."]}}